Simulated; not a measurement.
{"material": "amorphous Sb₅₁Si₁₃Te₃₆", "nominal_atomic_percent": {"Sb": 51.0, "Si": 13.0, "Te": 36.0}, "how_its_cells_were_made": "A learned potential (a NEP) cooled 6 melts of about 100 atoms (starting temperature 1200 K) at 0.7 K/ps, under 0.3 GPa, and another, PET-MAD, annealed them. VASP, in r²SCAN+rVV10 without spin, then relaxed each glass's atoms and volume at 0 K. The melts were cooled under a load, which was chosen to bring six trial glasses near their measured densities. So fast a quench leaves more disorder than a real glass has, and the composition may really crystallise or unmix.", "cells": 6, "density": {"method": "The volume that VASP's r²SCAN+rVV10 gave after the learned potential's quench.", "known_error": "It was about 4% under the measured density in 32 chalcogenide glasses and films.", "g_per_cm3": 5.55}, "thermal_conductivity": {"method": "Calculated by the harmonic theory of Allen and Feldman, in r²SCAN+rVV10 without spin, by our plane-wave PAW DFT code. That relaxed each cell's atoms again at its volume, to 0.003 eV/Å, and found its force constants by perturbation theory, at 300 eV and Γ. They were interpolated to 4×4×4 wavevectors. The long-ranged forces of the Born charges are left out in every cell, where the filled and empty levels at that k-point, which may be a defect's, lie within 0.5 eV, and the levels there are smeared by 0.05 eV. A mode's diffusivity sums its couplings to the others by the heat flux, and we gave that sum's delta function a Gaussian's standard deviation of 0.29 to 0.32 meV, which is four spacings of the lower half of the modes. The modes have Bose–Einstein statistics, and the structure is frozen at every temperature. Anharmonicity, the long free paths of sound waves, any electrons' heat and a film's interfaces are left out.", "known_error": "It usually reads low, and it failed its check on changes. For about 35 chalcogenide glasses and films at room temperature, it gave a median of about 0.75 of the measured value, and 0.6 to 1.15 for eight in ten. Most bulk selenides read about 0.7, as did Ge₂Sb₂Te₅, the best-measured film, while one laboratory's films and two Te-rich glasses mostly read high. It followed the changes among bulk Ge–Ga–Se glasses, but among like tellurides it did worse than assuming none. Other temperatures are unchecked, and many such glasses soften or crystallise below 600 K.", "numerical_tests": "In tests on about ten chalcogenide cells, another k-point moved the value at 300 K by up to 4%, and the recommended 500 eV by about 1% at most. Leaving out the Born charges' forces lowered it by 2 to 6%. VASP's force constants, with our own sum, gave 7% more in one cell. Twice the atoms moved GeSe₂'s by −1 ± 3%.", "cautions": ["Some of these results are doubtful; see the notes after them."], "at_300_k_w_per_m_k": 0.14, "its_standard_error_over_the_cells": 0.005, "by_cell_at_300_k_w_per_m_k": {"1": 0.15, "2": 0.153, "3": 0.126, "4": 0.146, "5": 0.138, "6": 0.128}, "thermal_diffusivity_at_300_k_mm2_per_s": 0.118, "by_temperature_w_per_m_k": {"100 K": 0.132, "150 K": 0.137, "200 K": 0.139, "250 K": 0.14, "300 K": 0.14, "400 K": 0.141, "500 K": 0.141, "600 K": 0.141}, "notes_on_the_results": {"cautions": ["In cell 1, some interpolated modes away from Γ are imaginary, and are left out."]}}, "minimum_thermal_conductivity": {"method": "Cahill and Pohl's formula, for comparison, with the speeds of sound from Voigt's averages of VASP's r²SCAN+rVV10 elastic constants. For those a learned potential proposed how the ions follow a strain.", "known_error": "It reads high. For about 35 chalcogenides, the value at 300 K was a median 1.3 times the measured one, and 1.1 to 2.1 for eight in ten. Such cells' Young's moduli average about 14% under the measured ones, so the speeds are probably a little low.", "longitudinal_and_transverse_speeds_km_per_s": [2.41, 1.33], "at_300_k_w_per_m_k": 0.27, "at_high_temperature_w_per_m_k": 0.27}, "thermodynamics": {"method": "Our harmonic sums over the same r²SCAN+rVV10 modes of our DFT code, at constant volume.", "known_error": "They weren't checked against measurements. They leave out anharmonicity, expansion, the glass transition and the configurational entropy.", "heat_capacity_j_per_g_k": {"100 K": 0.171, "150 K": 0.193, "200 K": 0.204, "250 K": 0.21, "300 K": 0.214, "400 K": 0.218, "500 K": 0.22, "600 K": 0.221}, "vibrational_entropy_at_300_k_j_per_k_and_mole_of_atoms": 45.8, "zero_point_energy_mev_per_atom": 22.7}, "vibrations": {"method": "Our sums over the same harmonic r²SCAN+rVV10 modes and Allen–Feldman diffusivities of our DFT code, with the cells pooled. A participation ratio is 1 where all atoms share a mode's energy equally.", "known_error": "They weren't checked against measurements. In four cells of various glasses, VASP's wavenumbers agreed within about 5 cm⁻¹ (root mean square). So small a cell describes the lowest band poorly, and overstates a localised mode's participation ratio.", "columns": ["per cent of the modes", "their mean diffusivity in mm²/s", "per cent of the conductivity at 300 K", "their mean participation ratio at Γ"], "by_wavenumber_per_cm": {"0 to 50": [21.1, 0.294, 54.6, 0.44], "50 to 100": [31.6, 0.132, 36.5, 0.39], "100 to 150": [19.7, 0.036, 6.0, 0.18], "150 to 200": [15.1, 0.021, 2.6, 0.15], "200 to 250": [1.3, 0.0, 0.0, 0.05], "250 to 300": [1.5, 0.001, 0.0, 0.03], "300 to 350": [5.9, 0.005, 0.2, 0.03], "350 to 400": [1.8, 0.003, 0.0, 0.03], "400 to 450": [0.9, 0.001, 0.0, 0.03], "450 to 500": [1.1, 0.0, 0.0, 0.03], "500 to 550": [0.1, 0.0, 0.0, 0.04]}}, "run_times": ["r²SCAN+rVV10 relaxation, perturbation theory and Allen–Feldman sums in our DFT code, 6 runs (98 to 102 atoms): 950 to 3,040 s each on 16 vCPUs (AMD EPYC)."]}